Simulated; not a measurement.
{"formula": "Cd2SnGeAs4", "space_group": "I-4", "property": "orbital make-up of the electronic states", "method": {"name": "r²SCAN+rVV10, with Löwdin's projections of the states", "program": "our DFT code", "known_error": "In our tests on 61 crystals, our DFT code and VASP agreed within 0.05 eV on a centre and 1 point on a share nine times in ten, but another choice of orbitals often changes a share by 10 to 60% of itself, and typically moves a centre by 0.1 eV, or by 0.3 for an early metal's d and 0.7 for a metal's p."}, "notes": ["Our DFT code projects the states on free atoms' orbitals, made orthogonal by Löwdin's method, and our own script averages over energy, so counts and shares are approximate.", "A shell's centre is the mean energy of the middle 80% of its filled states, over all its element's atoms, and its marks are the means around their 10% and 90% points. Its count includes its share of the bonds, so a formally empty shell has one too.", "In our tests against measurement (in arXiv:1505.05245 and arXiv:2007.11150), r²SCAN put the d states of Zn and Cd 1.6 to 3.2 eV too high.", "Energies are from the valence-band top, and states are counted down to −17 eV. A shell may have gaps between its marks, so its centre is a mean and needn't be a level. Weight in a distant band can pull a mark far out, and the centre too.", "The shares of the highest filled and the lowest empty state are means over any states that are degenerate with them. Those within 0.3 eV can differ, since a flatter band nearby can outweigh that state.", "The rest of the states lies in shells that aren't named, such as most elements' outer s, or in no orbital, as between the atoms. Most metals' empty p shells aren't projected on, so their neighbours' counts and shares take in part of that weight.", "These states are calculated without spin–orbit coupling, which would split Sn 5p."], "caution": "Some of these results are doubtful; see the notes after them.", "structure": {"cell": {"a": 6.034, "c": 11.614}, "sites": [["Cd", "2a", 0, 0, 0], ["Cd", "2c", 0, 0.5, 0.25], ["Sn", "2b", 0, 0, 0.5], ["Ge", "2d", 0, 0.5, 0.75], ["As", "8g", 0.2337, 0.264, 0.6306]], "relaxed_in": "r²SCAN+rVV10", "starting_structure": "a calculated one from the Materials Project"}, "values": {"filled_shells": {"Cd 4d": {"electrons_per_atom": 10.0, "centre_eV": -8.59, "lower_mark_eV": -8.9, "upper_mark_eV": -8.2}, "Sn 5s": {"electrons_per_atom": 1.3, "centre_eV": -8.09, "lower_mark_eV": -12.1, "upper_mark_eV": -5.2}, "Sn 5p": {"electrons_per_atom": 2.2, "centre_eV": null, "lower_mark_eV": null, "upper_mark_eV": -1.6}, "Ge 4s": {"electrons_per_atom": 1.3, "centre_eV": -9.64, "lower_mark_eV": -12.8, "upper_mark_eV": -5.9}, "Ge 4p": {"electrons_per_atom": 2.4, "centre_eV": null, "lower_mark_eV": null, "upper_mark_eV": -2.1}, "As 4s": {"electrons_per_atom": 1.7, "centre_eV": -10.85, "lower_mark_eV": -12.6, "upper_mark_eV": -5.3}, "As 4p": {"electrons_per_atom": 4.0, "centre_eV": -2.7, "lower_mark_eV": -6.5, "upper_mark_eV": -0.8}}, "shares_within_0.3_eV_of_the_valence_band_top_percent": {"As 4p": 88, "Cd 4d": 3, "Sn 5p": 2, "Ge 4p": 1, "As 4s": 1, "the rest": 4}, "shares_within_0.3_eV_of_the_conduction_band_bottom_percent": {"As 4s": 27, "As 4p": 23, "Ge 4s": 11, "Sn 5s": 10, "the rest": 28}, "shares_of_the_highest_filled_state_percent": {"As 4p": 91, "Cd 4d": 3, "Sn 5p": 2, "the rest": 3}, "shares_of_the_lowest_empty_state_percent": {"As 4s": 32, "Ge 4s": 12, "As 4p": 12, "Sn 5s": 12, "the rest": 32}}, "ground_state": {"method": "r²SCAN+rVV10", "program": "our DFT code", "energy_above_hull_meV_per_atom": 3, "magnetic_order": "none"}, "notes_on_the_results": {"notes": ["Part of Sn 5p lies far down, among the s bands, which pull its lower mark down to −11.4 eV, and can pull its centre too, which comes out at −4.45 eV, so neither is given as a value.", "Part of Ge 4p lies far down, among the s bands, which pull its lower mark down to −11.4 eV, and can pull its centre too, which comes out at −4.96 eV, so neither is given as a value.", "At the conduction-band bottom the band is so light that few k-points lie near it, so the shares within 0.3 eV of it may be off by 10 points.", "The remaining notes are on the crystal's structure and ground state.", "In r²SCAN+rVV10, a gap as narrow as this crystal's is often half the real one, or less."]}, "run_times": {"this_property": ["Our DFT code, r²SCAN+rVV10 single point with density of states (8 atoms, 7×7×7 k-mesh, 11×11×11 k-mesh for the density of states): 24 s on 16 vCPUs (AMD EPYC)."]}}